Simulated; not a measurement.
{"formula": "NaSnS2", "space_group": "R-3m", "property": "phonon-limited electrical resistivity", "method": {"name": "An attempt at harmonic phonons and their coupling to the electrons by linear response in PBEsol, with spin–orbit coupling", "program": "dft", "known_error": "In our tests on 16 heavy metals it gave 0.6 to 1.3 times the measured resistivities, and typically 0.85 times."}, "notes": ["The second relaxation has no spin–orbit coupling.", "It's in PBEsol since we don't run r²SCAN's linear response with spin–orbit coupling."], "structure": {"cell": {"a": 3.872, "c": 20.317}, "sites": [["Na", "3a", 0, 0, 0], ["Sn", "3b", 0, 0, 0.5], ["S", "6c", 0, 0, 0.2435]], "relaxed_in": "r²SCAN", "starting_structure": "a calculated one from the Materials Project"}, "values": {"resistivity_300K_microohm_cm": null}, "ground_state": {"method": "r²SCAN", "program": "dft", "energy_above_hull_meV_per_atom": 90, "magnetic_order": "none"}, "notes_on_the_results": {"notes": ["No value is given. In PBEsol it has an imaginary harmonic phonon, of 14.0i meV at q = (0.25, 0.25, 0) in the reciprocal axes of the cell that is given. The crystal may distort, or be held by its atoms' own motion, or the functional may be wrong. In that phonon, S has 99% of the atoms' mean square displacement. That displacement is 95% in the plane of a and b. Of the mean square motion between S and its nearest neighbours (Na and Sn), 31% is along the bonds and the rest across them. For the linear response, the crystal was first relaxed again in PBEsol, where its volume is 1.5% smaller."]}, "run_times": {"this_property": ["PBEsol single point (4 atoms, 108 k-points): 4 s on 4 vCPUs (Intel Xeon).", "PBEsol relaxation (4 atoms, 500 k-points, 6 steps): 7 s on 4 vCPUs (Intel Xeon).", "PBEsol relaxation (4 atoms, 2,916 k-points, 6 steps): 10 s on 16 vCPUs (Intel Xeon).", "PBEsol+SOC DFPT electron–phonon coupling with its ground state, Boltzmann resistivity and Eliashberg equations, stopped early after an imaginary phonon (4 atoms, 432 k-points, 16-point q-mesh): 64 s on 60 vCPUs (Intel Xeon).", "Together these used 67 vCPU-minutes."]}}